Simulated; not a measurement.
{"formula": "Tl3(SeO4)2", "space_group": "R-3m", "property": "relaxed structure and formation energy", "method": {"name": "r²SCAN+rVV10", "program": "our DFT code", "known_error": "On layered crystals in our tests, it missed measured formation enthalpies by 0.08 eV per atom and volumes by 1.9% on average. Its competing phases and elements may have used any of our builds. Put on one zero, their energies agreed within 0.13 meV per atom in nine of ten, but about one magnetic run in fifty ended in another state."}, "notes": ["A learned potential took the relaxation's first steps, and DFT finished it. No distortion of lower symmetry was looked for, except any that an order of spins or orbitals brings, so the crystal may be unstable against one.", "The values with spin–orbit coupling rest on a further run, with no atom moved. All the others leave it out. In our tests on six compounds, our DFT code and VASP differed by 0.01 eV per atom on average in the coupling's effect on the formation energy.", "The hull is built from a list of measured and predicted phases of these elements, in the same method. Most of those were relaxed by a learned potential and then loosely by DFT, which in a few left the potential's cell as it was.", "Without spin–orbit coupling, which lowers free atoms of Tl, Pb, Bi and Po, the cohesive energy is too high.", "The states at the Fermi level are averaged over about 0.1 eV.", "A label such as Tl1 counts that element's sites, in the structure's order.", "The formation energy is relative to hcp Tl, trigonal Se and O₂ molecules.", "Our list of phases has no other structure of this formula, so none was compared."], "structure": {"cell": {"a": 5.726, "c": 21.71}, "sites": [["Tl", "3a", 0, 0, 0], ["Tl", "6c", 0, 0, 0.1993], ["Se", "6c", 0, 0, 0.393], ["O", "6c", 0, 0, 0.3179], ["O", "18h", 0.1573, 0.8427, 0.5807]], "relaxed_in": "r²SCAN+rVV10", "before_relaxation": {"source": "a calculated one from the Alexandria database", "space_group": "R-3m", "cell": {"a": 5.939, "c": 22.337}, "sites": [["Tl", "3a", 0, 0, 0], ["Tl", "6c", 0, 0, 0.2026], ["Se", "6c", 0, 0, 0.3916], ["O", "6c", 0, 0, 0.3176], ["O", "18h", 0.1546, 0.8454, 0.5822]]}}, "values": {"formation_energy_eV_per_atom": -0.868, "energy_above_hull_meV_per_atom": 12, "cohesive_energy_eV_per_atom": 3.58, "band_gap_eV": 0.0, "states_at_fermi_level_per_eV_per_atom": 0.19, "unenhanced_sommerfeld_coefficient_mJ_per_K2_per_mol_of_atoms": 0.44, "density_g_per_cm3": 7.27, "volume_Å3_per_atom": 15.81, "magnetic_order": "none", "formation_energy_with_spin_orbit_eV_per_atom": -0.824, "band_gap_with_spin_orbit_eV": 0.0, "states_at_fermi_level_with_spin_orbit_per_eV_per_atom": 0.19, "dimensions_of_bonding": 2, "is_polar": false, "nearest_neighbours_Å": {"Se–O": 1.63, "Tl–O": 2.56}, "neighbours": {"Tl1": "6 O at 2.56 Å", "Tl2": "10 O (1 at 2.57, 3 at 3.02 and 6 at 3.05 Å)", "Se": "4 O (1 at 1.63 and 3 at 1.66 Å) [SeO₄ tetrahedron]", "O1": "1 Se at 1.63 Å and 1 Tl at 2.57 Å (Se–O–Tl 180°)", "O2": "1 Se at 1.66 Å and 4 Tl (1 at 2.56, 1 at 3.02 and 2 at 3.05 Å)"}, "shortest_distances_of_other_pairs_Å": {"Tl–Tl": 3.6}, "lowest_mixture_of_other_formulas": [{"formula": "Tl2SeO4", "space_group": "P2_12_12_1", "share_of_atoms": 0.538, "formation_energy_eV_per_atom": -0.934, "structure_is_from": "the Materials Project"}, {"formula": "TlSeO4", "space_group": "R-3", "share_of_atoms": 0.462, "formation_energy_eV_per_atom": -0.817, "structure_is_by_analogy": true}], "energy_above_that_mixture_meV_per_atom": 12}, "notes_on_the_results": {"notes": ["Through its 6 O, Tl1 shares faces with 2 Tl, edges with 6 Tl, and corners with 6 Se. Through its 10 O, Tl2 shares faces with 4 Tl, edges with 3 Tl and 3 Se, and corners with 6 Tl and 4 Se. Through its 4 O, Se shares edges with 3 Tl, and corners with 7 Tl.", "The strongest bonds, judged by their lengths, form layers, and the shortest contact between those is Tl–O at 3.02 Å.", "The relaxed crystal is itself among the listed phases, one from Alexandria.", "Weak moments appear on a coarse mesh of k-points, but not on the finest."]}, "run_times": {"relaxation_and_ground_state": ["The learned potential PET-MAD, first guess at the structure, which DFT may not use (13 atoms): 14 s on 4 vCPUs (AMD EPYC).", "Our DFT code, r²SCAN+rVV10 single point, 5 runs (13 atoms): from 8 s (108 k-points, light settings) to 14 s (108 k-points, spin-polarised, light settings) on 4 vCPUs (Intel Xeon), summing to 60 s.", "Our DFT code, r²SCAN+rVV10 relaxation, 3 runs (13 atoms, spin-polarised): from 15 s (196 k-points, 8 steps) to 31 s (500 k-points, 2 steps) on 16 vCPUs (Intel Xeon), summing to 65 s.", "Our DFT code, r²SCAN+rVV10 single point with band energies (13 atoms, 245 k-points, bands at 151 k-points): 14 s on 16 vCPUs (Intel Xeon).", "Our DFT code, r²SCAN+rVV10 single point with density of states (13 atoms, 108 k-points, 864-point k-mesh for the density of states): 9 s on 16 vCPUs (Intel Xeon).", "Our DFT code, r²SCAN+rVV10+SOC single point with density of states (13 atoms, 108 k-points, 864-point k-mesh for the density of states): 20 s on 16 vCPUs (Intel Xeon).", "Together these used 34 vCPU-minutes."]}}